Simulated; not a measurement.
{"formula": "Mg4Pt3Zn", "space_group": "I4/mmm", "property": "Bader charges", "method": {"name": "r²SCAN, with Bader's analysis of the density", "program": "our DFT code", "known_error": "In our tests on over 100 crystals, our DFT code's and VASP's mean charges of an element differed by 0.01 e in the median, and by about 0.3 e at most, in perchlorates, where our DFT code's match a calculation with all the electrons."}, "notes": ["Sites are numbered by element in the order of the structure's list, and are given only where an element's atoms differ by 0.05 e or more.", "A Bader charge is not an oxidation state: in a salt it's usually smaller, and in an alloy it also counts how the atoms share the space.", "Our own script averages the atoms' charges, and gives any maximum of the density on a bond between two like atoms of a non-metal or metalloid to those atoms.", "Electrons between the atoms, as in an electride, count as an atom's unless the density has a maximum there.", "The values leave out spin–orbit coupling."], "structure": {"cell": {"a": 4.235, "c": 14.104}, "sites": [["Mg", "8g", 0, 0.5, 0.1291], ["Pt", "2a", 0, 0, 0], ["Pt", "4e", 0, 0, 0.2516], ["Zn", "2b", 0, 0, 0.5]], "relaxed_in": "r²SCAN", "starting_structure": "a calculated one from the Alexandria database"}, "values": {"mean_charges_e": {"Mg": 1.61, "Pt": -1.97, "Zn": -0.51}, "charges_of_unlike_sites_e": {"Pt1": -2.27, "Pt2": -1.82}, "mean_basin_volumes_Å3": {"Mg": 5.3, "Pt": 28.5, "Zn": 19.6}}, "ground_state": {"method": "r²SCAN", "program": "our DFT code", "energy_above_hull_meV_per_atom": 44, "magnetic_order": "none"}, "run_times": {"this_property": ["Our DFT code, r²SCAN single point with Bader charges (8 atoms, 800 k-points): 22 s on 4 vCPUs (AMD EPYC)."]}}